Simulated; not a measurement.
{"material": "BaTiO₃/PbTiO₃ on SrTiO₃(001)", "family": "junctions of perovskite oxides", "design": {"substrate": "SrTiO3", "face": "001", "first": "BaTiO3", "second": "PbTiO3"}, "junction": "BaTiO₃/PbTiO₃ on SrTiO₃(001)", "structure": "perovskite", "substrate": "SrTiO₃", "face": "(001)", "method": {"program": "dft", "version": "0.2.0 for most permittivities and relaxations of superlattices", "settings": "PAW at 520 eV. Each layer is relaxed in r²SCAN as a strained bulk crystal. Its band edges are those of a dielectric-dependent hybrid, which is PBE0 with its share of exact exchange set once to the inverse of the layer's electronic permittivity in r²SCAN. r²SCAN adds the shifts from a finer k-mesh and from spin–orbit coupling. The potentials at the atoms of an r²SCAN superlattice line up the two layers, whose middles are held while the interfaces relax, and the barriers are the mean of its two interfaces'."}, "check_against_measurements": {"summary": "The barrier for holes was compared with five measured junctions (Schafranek et al., 2011; Treske et al., 2015; Baniecki et al., 2017; Kim et al., 2019; Hoffmann et al., 2026), which are too few for a verdict. Two of the five are photoemission values that their authors think 0.3 and 0.4 eV too small, and two more junctions were left out since laboratories disagree. Its mean error was 0.58 eV in a value, more than the measured values' mean size of 0.34 eV, and 0.43 eV in a change between two junctions, which beats predicting no change (0.73 eV) only through one of the five. Two barriers calculated as 1.1 eV were measured as 0.16 and 0.30 eV, and one calculated as −0.54 eV as 0.15 eV. HSE06, which hadn't been chosen beforehand, did better on the same five, with 0.37 eV in a value and 0.16 eV in a change. The barrier for electrons did worse than predicting no change, with a mean error of 1.2 eV on six junctions, whose values were derived from valence offsets and gaps, or from tunnelling fits that their authors call underestimates (Kim et al., 2017 and 2019; Cho et al., 2021). Alloys and the gaps are unchecked.", "properties": {"barrier for holes": {"bar": "missed, with too few cases, an error in a change of 0.43 eV, against a bar of 0.35 and 0.73 for predicting no change, and an error in a value of 0.58 eV, against a bar of 0.17", "least_change_taken_as_resolved": "0.75 eV"}}, "failed": {"barrier for electrons": "an error in a change of 0.83 eV, against a bar of 0.13 and 0.27 for predicting no change"}}, "warnings": "An alloy is one small ordered cell, the interfaces are undoped, and the atoms don't vibrate. Whether a layer could be grown, or would relax its strain, separate or take another structure, is untested. Each bulk layer keeps a centre of inversion, so a ferroelectric is calculated unpolarised. The superlattice's free planes can polarise. In five junctions with a titanate, barring their moves in the plane changed the r²SCAN line-up by up to 0.05 eV. Relaxed in the DFT code's r²SCAN, eleven alloys' lattice constants lay from 0.1% below to 0.8% above the interpolated ones, so an alloy's strains can be out by that much. Two B cations in equal amounts are in rock-salt order, whose gap may be far from a random alloy's. The layers share an AO plane at one interface and a BO₂ plane at the other, and the barriers are the mean of the two. Those planes leave no charge even where the cations' valences differ, so any electron gas is left out.", "definitions": "The barrier for electrons is the second layer's conduction edge less the first's, and that for holes is the first's valence edge less the second's. Of the four methods, the last is the result, and the only one that the check against measurements speaks of. The substrate only sets the lattice in the plane. Strain is positive under tension, against a lattice that in an alloy is interpolated linearly between calculated ones.", "barriers_from_the_first_layer_into_the_second_eV": {"r²SCAN": {"electrons": 0.175, "holes": -0.522}, "HSE06": {"electrons": 0.252, "holes": -0.855}, "dielectric-dependent hybrid": {"electrons": 0.12, "holes": -0.892}, "that hybrid with spin–orbit coupling": {"electrons": 0.093, "holes": -0.886}}, "calculated_alignment": "between straddling and staggered, as one barrier is under 0.1 eV", "layers": [{"material": "BaTiO₃", "is_an_ordered_model_of_an_alloy": false, "strains_along_the_cell_vectors_in_the_plane_percent": [-2.21, -2.21], "principal_strains_in_the_plane_percent": [-2.21, -2.21], "strain_along_the_growth_percent": 1.7, "mean_bonds_A": {"Ti–O": 1.979}, "mean_B_O_B_angles_degrees": {"in the plane": 180.0, "across the plane": 180.0}, "electronic_permittivity_r2scan": 6.0, "share_of_exact_exchange": 0.167, "orbitals_of_the_edges_r2scan": {"valence": {"O 2p": 1.0}, "conduction": {"Ti 3d": 1.0}}, "gap_eV": {"r²SCAN": 2.156, "HSE06": 3.223, "dielectric-dependent hybrid": 3.214, "that hybrid with spin–orbit coupling": 3.203}, "structure_before_relaxing_A": {"symbols": ["O", "O", "O", "O", "O", "O", "O", "O", "O", "O", "O", "O", "Ti", "Ti", "Ti", "Ti", "Ba", "Ba", "Ba", "Ba"], "cell": [[5.524, 0.0, 0.0], [0.0, 5.524, 0.0], [0.0, 0.0, 8.095968]], "positions": [[1.2429, 1.5191, -0.202422], [4.0049, 1.2429, 0.202422], [1.5191, 4.2811, -0.202422], [4.2811, 4.0049, 0.202422], [0.276169, 0.0, 2.023992], [2.485831, 2.762, 2.023992], [1.2429, 1.5191, 4.250406], [4.0049, 1.2429, 3.845562], [1.5191, 4.2811, 4.250406], [4.2811, 4.0049, 3.845562], [-0.276169, 0.0, 6.071976], [3.038169, 2.762, 6.071976], [0.0, 0.0, 0.0], [2.762, 2.762, 0.0], [0.0, 0.0, 4.047984], [2.762, 2.762, 4.047984], [2.762, 0.0, 2.023992], [0.0, 2.762, 2.023992], [2.762, 0.0, 6.071976], [0.0, 2.762, 6.071976]]}, "structure_after_relaxing_A": {"symbols": ["O", "O", "O", "O", "O", "O", "O", "O", "O", "O", "O", "O", "Ti", "Ti", "Ti", "Ti", "Ba", "Ba", "Ba", "Ba"], "cell": [[5.524, 0.0, 0.0], [0.0, 5.524, 0.0], [0.0, 0.0, 8.123792]], "positions": [[1.380992, 1.381013, 8.123798], [4.142992, 1.380987, -5e-06], [1.381008, 4.143013, 8.123798], [4.143008, 4.142987, -5e-06], [5e-06, 1.4e-05, 2.030948], [2.761995, 2.762014, 2.030948], [1.380992, 1.381013, 4.061891], [4.142992, 1.380987, 4.061901], [1.381008, 4.143013, 4.061891], [4.143008, 4.142987, 4.061901], [5.523995, -1.4e-05, 6.092844], [2.762005, 2.761986, 6.092844], [0.0, 0.0, 0.0], [2.762, 2.762, 0.0], [0.0, 0.0, 4.061896], [2.762, 2.762, 4.061896], [2.76201, 2.3e-05, 2.030948], [-1e-05, 2.762023, 2.030948], [2.76199, -2.3e-05, 6.092844], [1e-05, 2.761977, 6.092844]]}}, {"material": "PbTiO₃", "is_an_ordered_model_of_an_alloy": false, "strains_along_the_cell_vectors_in_the_plane_percent": [-0.72, -0.72], "principal_strains_in_the_plane_percent": [-0.72, -0.72], "strain_along_the_growth_percent": 0.75, "mean_bonds_A": {"Ti–O": 1.966}, "mean_B_O_B_angles_degrees": {"in the plane": 171.3, "across the plane": 179.8}, "electronic_permittivity_r2scan": 7.59, "share_of_exact_exchange": 0.132, "orbitals_of_the_edges_r2scan": {"valence": {"O 2p": 0.729, "Pb 6s": 0.269}, "conduction": {"Ti 3d": 0.999}}, "gap_eV": {"r²SCAN": 1.809, "HSE06": 2.621, "dielectric-dependent hybrid": 2.442, "that hybrid with spin–orbit coupling": 2.41}, "structure_before_relaxing_A": {"symbols": ["O", "O", "O", "O", "O", "O", "O", "O", "O", "O", "O", "O", "Ti", "Ti", "Ti", "Ti", "Pb", "Pb", "Pb", "Pb"], "cell": [[5.524, 0.0, 0.0], [0.0, 5.524, 0.0], [0.0, 0.0, 7.903139]], "positions": [[1.2429, 1.5191, -0.197571], [4.0049, 1.2429, 0.197571], [1.5191, 4.2811, -0.197571], [4.2811, 4.0049, 0.197571], [0.276211, 0.0, 1.975785], [2.485789, 2.762, 1.975785], [1.5191, 1.2429, 4.14914], [4.2811, 1.5191, 3.753999], [1.2429, 4.0049, 4.14914], [4.0049, 4.2811, 3.753999], [-0.276211, 0.0, 5.927354], [3.038211, 2.762, 5.927354], [0.0, 0.0, 0.0], [2.762, 2.762, 0.0], [0.0, 0.0, 3.951569], [2.762, 2.762, 3.951569], [2.762, 0.0, 1.975785], [0.0, 2.762, 1.975785], [2.762, 0.0, 5.927354], [0.0, 2.762, 5.927354]]}, "structure_after_relaxing_A": {"symbols": ["O", "O", "O", "O", "O", "O", "O", "O", "O", "O", "O", "O", "Ti", "Ti", "Ti", "Ti", "Pb", "Pb", "Pb", "Pb"], "cell": [[5.524, 0.0, 0.0], [0.0, 5.524, 0.0], [0.0, -0.000672, 7.927784]], "positions": [[1.275947, 1.485381, 7.925175], [4.037947, 1.275946, 0.002609], [1.486053, 4.247381, 7.925175], [4.248053, 4.037946, 0.002609], [0.004009, -0.000168, 1.981946], [2.757991, 2.761832, 1.981946], [1.486053, 1.27561, 3.966501], [4.248053, 1.485717, 3.961283], [1.275947, 4.03761, 3.966501], [4.037947, 4.247717, 3.961283], [5.519991, -0.000504, 5.945838], [2.766009, 2.761496, 5.945838], [-0.0, -0.0, -0.0], [2.762, 2.762, -0.0], [0.0, -0.000336, 3.963892], [2.762, 2.761664, 3.963892], [2.761705, -0.000168, 1.981946], [0.000295, 2.761832, 1.981946], [2.762295, -0.000504, 5.945838], [-0.000295, 2.761496, 5.945838]]}}], "superlattice": {"thicknesses_A": {"BaTiO₃": 22.3, "PbTiO₃": 25.8}, "atoms_held": [1, 3, 6, 8, 11, 14, 17, 20, 23, 26, 29, 31, 34, 36, 39, 42, 45, 48, 51, 53, 56, 59, 63, 66, 70, 73, 76, 79, 82, 85, 89, 92, 95, 98, 102, 105, 108, 111, 115, 118], "structure_before_relaxing_A": {"symbols": ["O", "O", "O", "O", "O", "O", "O", "O", "O", "O", "O", "O", "O", "O", "O", "O", "O", "O", "O", "O", "O", "O", "O", "O", "O", "O", "O", "O", "O", "O", "O", "O", "O", "Ti", "Ti", "Ti", "Ti", "Ti", "Ti", "Ti", "Ti", "Ti", "Ti", "Ti", "Ba", "Ba", "Ba", "Ba", "Ba", "Ba", "Ba", "Ba", "Ba", "Ba", "Ba", "O", "O", "O", "O", "O", "O", "O", "O", "O", "O", "O", "O", "O", "O", "O", "O", "O", "O", "O", "O", "O", "O", "O", "O", "O", "O", "O", "O", "O", "O", "O", "O", "O", "O", "O", "O", "O", "O", "O", "Ti", "Ti", "Ti", "Ti", "Ti", "Ti", "Ti", "Ti", "Ti", "Ti", "Ti", "Ti", "Ti", "Pb", "Pb", "Pb", "Pb", "Pb", "Pb", "Pb", "Pb", "Pb", "Pb", "Pb", "Pb", "Pb"], "cell": [[5.524, 0.0, 0.0], [0.0, 5.524, 0.0], [0.0, -0.002184, 48.105726]], "positions": [[1.380992, 1.381013, 6e-06], [1.380992, 1.381013, 8.123798], [1.380992, 1.381013, 16.24759], [4.142992, 1.380987, 8.123787], [4.142992, 1.380987, 16.247579], [1.381008, 4.143013, 6e-06], [1.381008, 4.143013, 8.123798], [1.381008, 4.143013, 16.24759], [4.143008, 4.142987, 8.123787], [4.143008, 4.142987, 16.247579], [5e-06, 1.4e-05, 2.030948], [5e-06, 1.4e-05, 10.15474], [5e-06, 1.4e-05, 18.278532], [2.761995, 2.762014, 2.030948], [2.761995, 2.762014, 10.15474], [2.761995, 2.762014, 18.278532], [1.380992, 1.381013, 4.061891], [1.380992, 1.381013, 12.185683], [1.380992, 1.381013, 20.309475], [4.142992, 1.380987, 4.061901], [4.142992, 1.380987, 12.185693], [4.142992, 1.380987, 20.309485], [1.381008, 4.143013, 4.061891], [1.381008, 4.143013, 12.185683], [1.381008, 4.143013, 20.309475], [4.143008, 4.142987, 4.061901], [4.143008, 4.142987, 12.185693], [4.143008, 4.142987, 20.309485], [5.523995, -1.4e-05, 6.092844], [5.523995, -1.4e-05, 14.216636], [2.762005, 2.761986, 6.092844], [2.762005, 2.761986, 14.216636], [2.762005, 2.761986, 22.340428], [0.0, 0.0, -0.0], [0.0, 0.0, 8.123792], [0.0, 0.0, 16.247584], [2.762, 2.762, 8.123792], [2.762, 2.762, 16.247584], [0.0, 0.0, 4.061896], [0.0, 0.0, 12.185688], [0.0, 0.0, 20.30948], [2.762, 2.762, 4.061896], [2.762, 2.762, 12.185688], [2.762, 2.762, 20.30948], [2.76201, 2.3e-05, 2.030948], [2.76201, 2.3e-05, 10.15474], [2.76201, 2.3e-05, 18.278532], [5.52399, 2.762023, 2.030948], [5.52399, 2.762023, 10.15474], [5.52399, 2.762023, 18.278532], [2.76199, -2.3e-05, 6.092844], [2.76199, -2.3e-05, 14.216636], [1e-05, 2.761977, 6.092844], [1e-05, 2.761977, 14.216636], [1e-05, 2.761977, 22.340428], [1.275947, 1.485885, 24.319765], [1.275947, 1.485213, 32.247549], [1.275947, 1.484541, 40.175333], [4.037947, 1.275778, 24.324983], [4.037947, 1.275106, 32.252767], [4.037947, 1.274434, 40.180551], [4.037947, 1.275946, 0.002609], [1.486053, 4.247885, 24.319765], [1.486053, 4.247213, 32.247549], [1.486053, 4.246541, 40.175333], [4.248053, 4.037778, 24.324983], [4.248053, 4.037106, 32.252767], [4.248053, 4.036434, 40.180551], [4.248053, 4.037946, 0.002609], [0.004009, -0.000336, 26.30432], [0.004009, -0.001008, 34.232104], [0.004009, -0.00168, 42.159888], [2.757991, 2.761664, 26.30432], [2.757991, 2.760992, 34.232104], [2.757991, 2.76032, 42.159888], [1.486053, 1.275442, 28.288875], [1.486053, 1.27477, 36.216659], [1.486053, 1.274098, 44.144443], [4.248053, 1.485549, 28.283657], [4.248053, 1.484877, 36.211441], [4.248053, 1.484205, 44.139225], [1.275947, 4.037442, 28.288875], [1.275947, 4.03677, 36.216659], [1.275947, 4.036098, 44.144443], [4.037947, 4.247549, 28.283657], [4.037947, 4.246877, 36.211441], [4.037947, 4.246205, 44.139225], [5.519991, 0.0, 22.340428], [5.519991, -0.000672, 30.268212], [5.519991, -0.001344, 38.195996], [5.519991, -0.002016, 46.12378], [2.766009, 2.761328, 30.268212], [2.766009, 2.760656, 38.195996], [2.766009, 2.759984, 46.12378], [0.0, -0.000168, 24.322374], [0.0, -0.00084, 32.250158], [0.0, -0.001512, 40.177942], [2.762, 2.761832, 24.322374], [2.762, 2.76116, 32.250158], [2.762, 2.760488, 40.177942], [2.762, 2.762, 0.0], [0.0, -0.000504, 28.286266], [0.0, -0.001176, 36.21405], [0.0, -0.001848, 44.141834], [2.762, 2.761496, 28.286266], [2.762, 2.760824, 36.21405], [2.762, 2.760152, 44.141834], [2.761705, -0.000336, 26.30432], [2.761705, -0.001008, 34.232104], [2.761705, -0.00168, 42.159888], [0.000295, 2.761664, 26.30432], [0.000295, 2.760992, 34.232104], [0.000295, 2.76032, 42.159888], [2.762295, 0.0, 22.340428], [2.762295, -0.000672, 30.268212], [2.762295, -0.001344, 38.195996], [2.762295, -0.002016, 46.12378], [5.523705, 2.761328, 30.268212], [5.523705, 2.760656, 38.195996], [5.523705, 2.759984, 46.12378]]}, "structure_after_relaxing_A": {"symbols": ["O", "O", "O", "O", "O", "O", "O", "O", "O", "O", "O", "O", "O", "O", "O", "O", "O", "O", "O", "O", "O", "O", "O", "O", "O", "O", "O", "O", "O", "O", "O", "O", "O", "Ti", "Ti", "Ti", "Ti", "Ti", "Ti", "Ti", "Ti", "Ti", "Ti", "Ti", "Ba", "Ba", "Ba", "Ba", "Ba", "Ba", "Ba", "Ba", "Ba", "Ba", "Ba", "O", "O", "O", "O", "O", "O", "O", "O", "O", "O", "O", "O", "O", "O", "O", "O", "O", "O", "O", "O", "O", "O", "O", "O", "O", "O", "O", "O", "O", "O", "O", "O", "O", "O", "O", "O", "O", "O", "O", "Ti", "Ti", "Ti", "Ti", "Ti", "Ti", "Ti", "Ti", "Ti", "Ti", "Ti", "Ti", "Ti", "Pb", "Pb", "Pb", "Pb", "Pb", "Pb", "Pb", "Pb", "Pb", "Pb", "Pb", "Pb", "Pb"], "cell": [[5.524, 0.0, 0.0], [0.0, 5.524, 0.0], [0.0, -0.002184, 48.105726]], "positions": [[1.391735, 1.324175, 0.013518], [1.380992, 1.381013, 8.123798], [1.35721, 1.379628, 16.24442], [4.142992, 1.380987, 8.123787], [4.119602, 1.383527, 16.243641], [1.374726, 4.087023, 0.014871], [1.381008, 4.143013, 8.123798], [1.357033, 4.145302, 16.244316], [4.143008, 4.142987, 8.123787], [4.119781, 4.141394, 16.243671], [0.000409, -0.004062, 2.045793], [5e-06, 1.4e-05, 10.15474], [-0.0101, -0.000758, 18.269886], [2.762739, 2.758027, 2.045647], [2.761995, 2.762014, 10.15474], [2.752465, 2.761335, 18.270756], [1.38411, 1.393622, 4.070042], [1.380992, 1.381013, 12.185683], [1.339272, 1.378606, 20.294117], [4.144157, 1.393287, 4.070376], [4.142992, 1.380987, 12.185693], [4.096685, 1.376108, 20.304876], [1.38211, 4.155262, 4.070326], [1.381008, 4.143013, 12.185683], [1.339145, 4.143091, 20.294045], [4.146029, 4.155609, 4.070146], [4.143008, 4.142987, 12.185693], [4.096441, 4.144879, 20.305166], [5.524377, 0.00176, 6.098791], [5.523995, -1.4e-05, 14.216636], [2.762304, 2.763754, 6.098723], [2.762005, 2.761986, 14.216636], [2.75385, 2.760364, 22.305215], [-0.002078, 0.080897, 0.012383], [0.0, 0.0, 8.123792], [0.036269, -0.001695, 16.242703], [2.762, 2.762, 8.123792], [2.797868, 2.760309, 16.24453], [-0.003018, -0.018486, 4.068947], [0.0, 0.0, 12.185688], [0.078504, -0.000913, 20.295065], [2.758899, 2.743528, 4.069124], [2.762, 2.762, 12.185688], [2.819203, 2.760875, 20.305093], [2.76161, 0.007502, 2.045832], [2.76201, 2.3e-05, 10.15474], [2.777517, -0.00097, 18.273027], [5.523288, 2.769474, 2.045841], [5.52399, 2.762023, 10.15474], [5.534629, 2.761117, 18.265011], [2.76168, -0.0025, 6.098886], [2.76199, -2.3e-05, 14.216636], [-0.000348, 2.759503, 6.098898], [1e-05, 2.761977, 14.216636], [0.035488, 2.760183, 22.308513], [1.316317, 1.39256, 24.326152], [1.275947, 1.485213, 32.247549], [1.339233, 1.375523, 40.178688], [4.069055, 1.358339, 24.307369], [4.037947, 1.275106, 32.252767], [4.067031, 1.255098, 40.173002], [4.136939, 1.324559, 0.014148], [1.318172, 4.13058, 24.324917], [1.486053, 4.247213, 32.247549], [1.42662, 4.139027, 40.176725], [4.071561, 4.159284, 24.307917], [4.248053, 4.037106, 32.252767], [4.222668, 4.015866, 40.173918], [4.153598, 4.085722, 0.012497], [-0.09468, -0.004463, 26.29993], [0.004009, -0.001008, 34.232104], [-0.005683, -0.091736, 42.165572], [2.674719, 2.762155, 26.29876], [2.757991, 2.760992, 34.232104], [2.775844, 2.67104, 42.165495], [1.319239, 1.388752, 28.284365], [1.486053, 1.27477, 36.216659], [1.405457, 1.301681, 44.149108], [4.084031, 1.372017, 28.288648], [4.248053, 1.484877, 36.211441], [4.117375, 1.296669, 44.151816], [1.291246, 4.104102, 28.28553], [1.275947, 4.03677, 36.216659], [1.362923, 4.066103, 44.149408], [4.056547, 4.176413, 28.289142], [4.037947, 4.246877, 36.211441], [4.174901, 4.056478, 44.152424], [5.431777, -0.001653, 22.306765], [5.461092, 0.002106, 30.270019], [5.519991, -0.001344, 38.195996], [5.528994, -0.091179, 46.136726], [2.699849, 2.755886, 30.270123], [2.766009, 2.760656, 38.195996], [2.765909, 2.670619, 46.136716], [0.105524, -0.001321, 24.319653], [0.0, -0.00084, 32.250158], [-0.004421, 0.081374, 40.176982], [2.845058, 2.760042, 24.310728], [2.762, 2.76116, 32.250158], [2.762183, 2.843557, 40.176961], [2.759089, 2.842892, 0.01262], [0.098452, -0.001948, 28.285492], [0.0, -0.001176, 36.21405], [-0.002998, 0.104391, 44.150057], [2.8648, 2.762282, 28.284083], [2.762, 2.760824, 36.21405], [2.758313, 2.866616, 44.150356], [2.965305, -0.002113, 26.28106], [2.761705, -0.001008, 34.232104], [2.756688, 0.201562, 42.165682], [0.206107, 2.762415, 26.316737], [0.000295, 2.760992, 34.232104], [-0.014192, 2.963022, 42.16615], [2.932117, -0.002161, 22.301133], [2.899279, 0.004776, 30.267327], [2.762295, -0.001344, 38.195996], [2.752548, 0.197163, 46.13712], [5.662799, 2.758893, 30.270894], [5.523705, 2.760656, 38.195996], [5.513125, 2.959155, 46.137476]]}}, "run_times": ["r²SCAN relaxation of a strained layer in the DFT code, 4 runs (20 atoms): 35 to 89 s each on 16 vCPUs (AMD EPYC, Intel Xeon).", "r²SCAN bands and permittivity of a strained layer in the DFT code, 2 runs (20 atoms): 29 to 157 s each on 16 vCPUs (AMD EPYC, Intel Xeon).", "r²SCAN, HSE06, dielectric-dependent hybrid and spin–orbit levels of a strained layer in the DFT code, 2 runs (20 atoms): 61 to 142 s each on 16 vCPUs (AMD EPYC).", "r²SCAN relaxation of the superlattice (120 atoms): 270 s on 16 vCPUs (AMD EPYC)."]}